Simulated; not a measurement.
{"formula": "U2Os3Si5", "space_group": "C2/c", "property": "altermagnetism and spin splitting", "method": {"name": "r²SCAN", "program": "dft", "known_error": "Its classing of a given order agreed with a second analysis for all 137 antiferromagnets in our tests, so it is as sure as the calculated order and structure."}, "notes": ["These values belong to the calculated collinear order, which may well not be the real one, and another order would have others.", "The values leave out spin–orbit coupling.", "The remaining notes are on the crystal's structure and ground state.", "A partly filled 5f shell has several states in r²SCAN, and a calculation can end in one that is up to 0.1 eV per atom above the lowest, with another gap and another ranking of the magnetic orders. In our tests, r²SCAN's volumes for metals with moments on uranium ran from 4% too small to 7% too large.", "The moments on uranium are the spins alone, without the orbital moment, which opposes the spin and is usually as large or larger. The real moments on uranium, and their order, may be quite different, and in many such metals they vanish.", "DFT can miss strong correlation in the 5f bands of uranium, so the real states at the Fermi level may be quite different.", "r²SCAN can give a metal moments that are too large, or that the real one lacks, and can choose the wrong order."], "caution": "The crystal's structure or ground state is in some doubt; see the notes after the results.", "structure": {"cell": {"a": 11.176, "b": 11.763, "c": 5.821, "beta": 119.66}, "sites": [["U", "8f", 0.233, 0.1358, 0.2383], ["Os", "4e", 0, 0.5016, 0.25], ["Os", "8f", 0.101, 0.1437, 0.6388], ["Si", "4e", 0, 0.0154, 0.25], ["Si", "4e", 0, 0.2736, 0.25], ["Si", "4e", 0, 0.7058, 0.25], ["Si", "8f", 0.1618, 0.4004, 0.1664]], "relaxed_in": "r²SCAN", "starting_structure": "a calculated one from the Materials Project"}, "values": {"is_altermagnet": false, "largest_spin_moment_within_a_sphere_μB": 2.06, "best_other_order_less_best_altermagnet_meV_per_magnetic_atom": -7.6}, "ground_state": {"method": "r²SCAN", "program": "dft", "energy_above_hull_meV_per_atom": 0, "magnetic_order": "antiferromagnetic"}, "notes_on_the_results": {"notes": ["In the calculated order, spins are opposed in all of the U–U pairs at 3.94 Å and in all at 4.01 Å. The real crystal's pattern can be another.", "It isn't an altermagnet, since an inversion takes one spin's atoms to the other's, which makes the two spins' bands the same at every k-point. Of the orders that were searched, the best altermagnet lies 7.6 meV per U higher. That compares the best order of each sort on the structure and k-points of the search's rougher runs, and so leaves out what each gains by relaxing.", "The remaining notes are on the crystal's structure and ground state.", "Spin–orbit coupling takes the ground state's density of states at the Fermi level from 0.49 to 0.77 per eV per atom. So large a change may come from a sharp peak, and is then unreliable."]}}